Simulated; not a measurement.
{"film": "amorphous In–Ga oxide (In:Ga = 1:5)", "defect": "one H in an oxygen vacancy", "method": "Plane-wave PAW DFT in VASP 6.6.1, with the potentials In_d, Ga_d_GW, Zn, O and H, at 450 eV, in a periodic amorphous cell of about 72 metal atoms, made self-consistent at the one k-point (¼, ¼, ¼). Each run begins with a rough one in PBEsol, which in a charged cell gives a BRMIX warning, as it starts from neutral atoms. Every run is a single point at a structure that r²SCAN relaxed in our DFT code, in a cell that a learned potential had quenched. A defect's structure is a minimum from a search about one site. It needn't be the lowest there, nor its charge the stable one. The cell has one defect for about 100 O, and a uniform background cancels any charge. Its O are matched to the perfect film's by the least movement, which also names any vacant site, and a distance from the defect is from the nearest of that site and its H. r²SCAN and LAK are meta-GGAs, and HSE06 is a screened hybrid. A hyperfine coupling, as ESR or ENDOR sees it, is between the cell's one unpaired electron and a nucleus, with the atoms at rest, scalar relativity and no spin–orbit coupling. It has an isotropic (Fermi contact) part and a dipolar one, and its principal values include both. The core's polarisation is included for O, and left out for the metals. The nuclear g-factors are 5.586 for ¹H, −0.758 for ¹⁷O, 1.231 for ¹¹⁵In, 1.344 for ⁶⁹Ga and 0.350 for ⁶⁷Zn, from PySCF's table. An atom's spin is that within its own sphere, so the atoms' spins add up to less than one, and H's small sphere holds only about 37% of a neutral H atom's. The spread is the share of the atoms over which the spin lies, by the participation ratio of their spins' sizes. The pattern's standard deviation is that in field of all the ESR lines together, resolved splittings included, from the couplings of all the cell's In, Ga and H, taken as those isotopes, over all directions, at a g of 2 and in a much greater field. It isn't one line's width, and where one nucleus gives most of it, ESR may see separate lines. In, Ga and Zn count as bonded to O within 2.65, 2.35 and 2.5 Å, and to H within 2.45, 2.2 and 2.25, and H to O within 1.3.", "film's_making": "The film is modelled by 8 cubic, periodic and stoichiometric cells of 180 atoms, with no surface and no hydrogen of their own. A learned potential cooled each from a melt, at 10 K/ps from 1,900 to 700 K, at no pressure. r²SCAN relaxed the cells to zero pressure, though a cube keeps a shear stress of about 1 GPa, and aged them: it put a vacancy (neutral, and +2) or a proton at each O, or a hydride beside each metal atom, relaxed, undid that and relaxed again, and kept any form that was over 0.04 eV lower with no O–O or metal–metal bond. A wider search can still find lower ones. A sputtered or ALD film isn't made so, and its structure may differ.", "known_errors": "Such a form is almost never the stable one, and many sites have none. Of about 2,100, 99% lay over the mean of the two neighbouring charges in HSE06, and a neutral H atom by 1.7 to 3.2 eV. In eight small radicals in r²SCAN, each element's largest principal values were on average within 3% of those of PySCF with all electrons. In another, whose spin lies in a p orbital of O, r²SCAN's isotropic part there was 50% too large, and HSE06's 4%. At a Zn with spin in its d shell, the core's term that is left out can exceed the isotropic coupling. In six defects' cells in r²SCAN, four k-points moved the largest isotropic coupling by at most 3%, though in three the gap closed, so a larger cell, which wasn't tried, might not hold the electron so. LAK's and HSE06's values are at r²SCAN's structure, and would differ at their own. No second code has repeated a film.", "lab_check": "Against the largest principal values at ten nuclei, of interstitial Zn in ZnSe, H in CaF₂, muonium in MgO and the radicals ZnH, GaO and InO, HSE06's median miss was 5%, with eight within 30%, which passes our bars of 15% and three quarters. r²SCAN's was 5%, and LAK's 6%. But the only Ga and In among them, in GaO and InO, were 46 and 68% too small in HSE06, 30 and 44% in r²SCAN, and 10 and 12% in LAK. We found no measured coupling of a vacancy, or in a film.", "series": "Hyperfine couplings: single H atoms in oxygen vacancies in amorphous In–Ga oxide (In:Ga = 1:5)", "cell": {"name": "cell 4, site 140", "atoms_with_no_defect": "In12 Ga60 O108", "side_Å": 13.06, "film's_density_g/cm³": 5.5}, "charge": "0", "hydrogen_is": "H on metal", "metals_about_the_vacant_site_in_the_perfect_film": "Ga4", "atoms_within_4_Å_of_the_defect_or_described_below,_by_their_numbers_in_this_cell,_xyz_in_Å": "the vacant site: -0.15 0.27 0.12; H 179: 0.00 0.00 0.00; Ga 66: 1.51 -0.67 -0.17; Ga 23: -0.90 -0.55 -1.69; O 164: -2.28 -0.57 -0.34; O 117: 0.75 -1.48 -1.77; Ga 37: 0.88 1.84 1.71; Ga 48: 0.84 2.11 -1.24; O 139: 2.03 0.43 1.40; O 81: 0.08 2.80 0.34; O 91: -0.43 1.17 -2.30; Ga 15: -2.42 0.03 1.41; O 131: 1.29 -2.29 0.82; O 137: -2.27 1.84 1.48; O 140: -1.40 -1.11 2.48; Ga 29: 0.09 -2.14 2.22; O 154: -0.26 1.31 3.03; O 74: 3.22 -0.37 -0.88; O 159: -2.07 -1.53 -2.75; Ga 40: -3.33 -2.00 -0.89; In 2: 4.16 1.05 0.44; Ga 41: -0.89 4.39 0.68; Ga 39: 1.30 5.07 -2.51; O 130: 1.71 3.29 -2.26", "about_this_form": ["In r²SCAN this form's highest filled level lies over the conduction edge or within 0.3 eV of it, so in a larger cell the band may take its electrons."], "electrons": "one more than O²⁻, OH⁻, H⁻ and H₂ need", "spin's_spread": {"r²SCAN": 0.028, "LAK": 0.028, "HSE06": 0.025}, "atom_with_the_most_spin_in_its_sphere": {"r²SCAN": "Ga 48", "LAK": "Ga 48", "HSE06": "Ga 48"}, "nuclei,_which_are_any_H_and_the_atoms_with_the_most_spin_or_contact_density": [{"nucleus": "¹H of atom 179", "neighbours_(and_how_many_O_each_metal_has)": "Ga at 1.66 Å (4 O), Ga at 1.99 Å (4 O); nearest O at 2.37 and 2.43 Å", "spin_in_s,_p_and_d": {"r²SCAN": "0.025 0.000 0.000", "LAK": "0.023 0.000 0.000", "HSE06": "0.023 0.001 0.000"}, "isotropic_coupling_MHz": {"r²SCAN": 100, "LAK": 91, "HSE06": 90}, "principal_values_MHz": {"r²SCAN": [97, 98, 106], "LAK": [87, 88, 97], "HSE06": [86, 87, 96]}}, {"nucleus": "⁶⁹Ga of atom 48", "neighbours": "O at 1.79, 1.88 and 1.90 Å; nearest metal Ga at 2.96 Å", "from_the_defect_Å": 2.49, "in_the_perfect_film": "O at 1.79, 1.86, 1.87 and 1.89 Å; nearest metal Ga at 3.07 Å", "moved_from_there_Å": 1.5, "spin_in_s,_p_and_d": {"r²SCAN": "0.128 0.116 0.009", "LAK": "0.130 0.116 0.008", "HSE06": "0.133 0.119 0.012"}, "isotropic_coupling_MHz": {"r²SCAN": 2521, "LAK": 2574, "HSE06": 2599}, "principal_values_MHz": {"r²SCAN": [2445, 2448, 2670], "LAK": [2493, 2496, 2733], "HSE06": [2520, 2523, 2755]}}, {"nucleus": "¹⁷O of atom 130", "neighbours_(and_how_many_O_each_metal_has)": "Ga at 1.79 Å (3 O), Ga at 1.84 Å (5 O), Ga at 2.22 Å (5 O)", "from_the_defect_Å": 4.27, "in_the_perfect_film": "Ga at 1.77 Å (4 O), Ga at 1.79 Å (4 O)", "moved_from_there_Å": 0.59, "spin_in_s,_p_and_d": {"r²SCAN": "0.008 0.044 0.000", "LAK": "0.009 0.051 0.000", "HSE06": "0.009 0.043 0.000"}, "isotropic_coupling_MHz": {"r²SCAN": -77.7, "LAK": -79.9, "HSE06": -75.9}, "principal_values_MHz": {"r²SCAN": [-68.0, -68.3, -96.6], "LAK": [-69.9, -70.3, -99.4], "HSE06": [-66.2, -66.7, -94.7]}}, {"nucleus": "¹⁷O of atom 81", "neighbours_(and_how_many_O_each_metal_has)": "Ga at 1.85 Å (4 O), Ga at 1.88 Å (3 O), Ga at 1.90 Å (5 O)", "from_the_defect_Å": 2.54, "in_the_perfect_film": "Ga at 1.86 Å (4 O), Ga at 1.86 Å (5 O), Ga at 1.88 Å (5 O)", "moved_from_there_Å": 0.51, "spin_in_s,_p_and_d": {"r²SCAN": "0.009 0.035 0.000", "LAK": "0.009 0.038 0.000", "HSE06": "0.010 0.035 0.000"}, "isotropic_coupling_MHz": {"r²SCAN": -87, "LAK": -86, "HSE06": -90}, "principal_values_MHz": {"r²SCAN": [-80, -80, -102], "LAK": [-79, -79, -101], "HSE06": [-82, -83, -106]}}, {"nucleus": "⁶⁹Ga of atom 41", "neighbours": "O at 1.90, 1.90, 1.91, 1.99 and 2.09 Å; nearest metal Ga at 2.92 Å", "from_the_defect_Å": 4.23, "in_the_perfect_film": "O at 1.88, 1.90, 1.90, 1.95 and 2.00 Å; nearest metal Ga at 2.92 Å", "moved_from_there_Å": 0.39, "spin_in_s,_p_and_d": {"r²SCAN": "0.011 0.006 0.001", "LAK": "0.010 0.006 0.001", "HSE06": "0.010 0.006 0.001"}, "isotropic_coupling_MHz": {"r²SCAN": 215, "LAK": 191, "HSE06": 187}, "principal_values_MHz": {"r²SCAN": [211, 211, 223], "LAK": [187, 187, 200], "HSE06": [183, 183, 196]}}, {"nucleus": "⁶⁹Ga of atom 39", "neighbours": "O at 1.84, 1.87, 1.87, 1.87 and 2.25 Å; nearest metal Ga at 2.90 Å", "from_the_defect_Å": 5.66, "in_the_perfect_film": "O at 1.77, 1.82, 1.86 and 1.88 Å; nearest metal Ga at 3.04 Å", "moved_from_there_Å": 0.18, "spin_in_s,_p_and_d": {"r²SCAN": "0.006 0.004 0.001", "LAK": "0.006 0.005 0.001", "HSE06": "0.006 0.004 0.001"}, "isotropic_coupling_MHz": {"r²SCAN": 128, "LAK": 118, "HSE06": 108}, "principal_values_MHz": {"r²SCAN": [124, 124, 134], "LAK": [114, 114, 125], "HSE06": [105, 105, 115]}}, {"nucleus": "¹¹⁵In of atom 2", "neighbours": "O at 2.15, 2.15, 2.18, 2.20, 2.26 and 2.41 Å; nearest metal Ga at 2.98 Å", "from_the_defect_Å": 4.31, "in_the_perfect_film": "O at 2.16, 2.18, 2.18, 2.18, 2.21 and 2.25 Å; nearest metal Ga at 3.05 Å", "moved_from_there_Å": 0.1, "spin_in_s,_p_and_d": {"r²SCAN": "0.006 0.002 0.001", "LAK": "0.005 0.001 0.001", "HSE06": "0.006 0.002 0.001"}, "isotropic_coupling_MHz": {"r²SCAN": 199, "LAK": 150, "HSE06": 175}, "principal_values_MHz": {"r²SCAN": [195, 196, 206], "LAK": [146, 147, 157], "HSE06": [170, 171, 183]}}], "ESR_pattern's_standard_deviation_mT": {"whole": {"r²SCAN": 103.7, "LAK": 104.7, "HSE06": 106.0}, "without_the_nucleus_that_adds_most": {"r²SCAN": 24.5, "LAK": 19.2, "HSE06": 20.8}}, "run_times": ["r²SCAN single point with spin, and hyperfine couplings, in VASP (180 atoms): 1,280 s on 16 vCPUs (Intel Xeon).", "LAK single point with spin, and hyperfine couplings, in VASP (180 atoms): 1,473 s on 16 vCPUs (Intel Xeon).", "HSE06 single point with spin, and hyperfine couplings, in VASP (180 atoms): 4,079 s on 32 vCPUs (AMD EPYC)."]}